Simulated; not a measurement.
{"formula": "Li5MnI8", "space_group": "Cmmm", "property": "relaxed structure and formation energy", "method": {"name": "r²SCAN+U+rVV10 (U = 1.7 eV on Mn)", "program": "dft", "known_error": "On oxides and halides with a U in our tests, it missed measured formation enthalpies by 0.03 eV per atom and volumes by 2% on average. Its competing phases and elements may have used any of our builds. Put on one zero, their energies agreed within 0.13 meV per atom in nine of ten, but about one magnetic run in fifty ended in another state."}, "notes": ["A learned potential took the relaxation's first steps, and DFT finished it. No distortion of lower symmetry was looked for, except any that an order of spins or orbitals brings, so the crystal may be unstable against one.", "The values with spin–orbit coupling rest on a further run, with no atom moved and the spins started along c. All the others leave it out.", "The hull is built from a list of measured and predicted phases of these elements, in the same method. Most of those were relaxed by a learned potential and then loosely by DFT, which in a few left the potential's cell as it was.", "The energies of the metals with a U, and of O₂, F₂ and Cl₂, each have a shift that is fitted to measured formation enthalpies.", "A label such as Li1 counts that element's sites, in the structure's order.", "The formation energy is relative to bcc Li, Mn's fitted energy and solid I₂.", "Our list of phases has no other structure of this formula, so none was compared.", "r²SCAN+U+rVV10 can choose the wrong magnetic order, or give one to a crystal that really has none."], "caution": "Some of these results are doubtful; see the notes after them.", "values": {"formation_energy_eV_per_atom": -1.121, "energy_above_hull_meV_per_atom": 36, "band_gap_eV": 0.0, "states_at_fermi_level_per_eV_per_atom": 0.28, "unenhanced_sommerfeld_coefficient_mJ_per_K2_per_mol_of_atoms": 0.67, "density_g_per_cm3": 4.46, "volume_Å3_per_atom": 29.36, "magnetic_order": "ferromagnetic", "kind_of_order_is_decided_in_this_method": false, "net_moment_μB_per_formula_unit": 4.0, "formation_energy_with_spin_orbit_eV_per_atom": -1.111, "band_gap_with_spin_orbit_eV": 0.0, "states_at_fermi_level_with_spin_orbit_per_eV_per_atom": 0.38, "dimensions_of_bonding": 3, "is_polar": false, "nearest_neighbours_Å": {"Mn–I": 2.8, "Li–I": 2.9}, "neighbours": {"Li1": "6 I (4 at 2.92 and 2 at 3.09 Å) [LiI₆ octahedron, angles 85 to 95°]", "Li2": "6 I (2 at 2.90, 2 at 2.96 and 2 at 3.00 Å) [LiI₆ octahedron, angles 86 to 92°]", "Mn": "6 I (4 at 2.80 and 2 at 2.95 Å) [MnI₆ octahedron]", "I1": "5 Li (4 at 2.90 and 1 at 3.09 Å)", "I2": "1 Mn at 2.95 Å and 4 Li at 2.96 Å", "I3": "1 Mn at 2.80 Å and 3 Li (1 at 2.92 and 2 at 3.00 Å)"}, "lowest_mixture_of_other_formulas": [{"formula": "LiI", "space_group": "Fm-3m", "share_of_atoms": 0.714, "formation_energy_eV_per_atom": -1.365, "structure_is_from": "the Materials Project"}, {"formula": "MnI2", "space_group": "P-3m1", "share_of_atoms": 0.214, "formation_energy_eV_per_atom": -0.848, "structure_is_from": "the Materials Project"}, {"formula": "I2", "share_of_atoms": 0.071}], "energy_above_that_mixture_meV_per_atom": 36}, "structure": {"cell": {"a": 8.3, "b": 11.992, "c": 8.26}, "sites": [["Li", "2a", 0, 0, 0], ["Li", "8m", 0.25, 0.25, 0.2451], ["Mn", "2d", 0, 0, 0.5], ["I", "4i", 0, 0.2578, 0], ["I", "4j", 0, 0.2461, 0.5], ["I", "8o", 0.2384, 0, 0.2607]], "relaxed_in": "r²SCAN+U+rVV10 (U = 1.7 eV on Mn)", "before_relaxation": {"source": "a calculated one, made by putting other elements into a structure from the Materials Project or the Crystallography Open Database and relaxing it with the learned potential PET-OMat", "space_group": "Cmmm", "cell": {"a": 8.405, "b": 12.29, "c": 8.279}, "sites": [["Li", "2a", 0, 0, 0], ["Li", "8m", 0.25, 0.25, 0.2427], ["Mn", "2d", 0, 0, 0.5], ["I", "4i", 0, 0.2526, 0], ["I", "4j", 0, 0.2402, 0.5], ["I", "8o", 0.2311, 0, 0.2678]]}}, "notes_on_the_results": {"notes": ["The states at the Fermi level are averaged over about 0.1 eV. Its bands overlap so little that this average may be what gives it most of them, so they and the Sommerfeld coefficient are only rough.", "Through its 6 I, Li1 shares edges with 8 Li and 2 Mn. Through its 6 I, Li2 shares edges with 6 Li and 2 Mn, and corners with 6 Li (Li–I–Li 174 to 178°). Through its 6 I, Mn shares edges with 10 Li.", "The magnetic order is undecided, since the lowest states are too close to rank with confidence.", "Occupations of the d shells' natural orbitals, out of 1 for each spin, with U = 1.7 eV on Mn: Mn, majority 1.00 × 3, 0.99, 0.88 and minority 0.17, 0.14, 0.04, 0.03 × 2.", "The electrons with a U may settle in several states, and this is the lowest that a search found in this cell.", "Any gap is under 0.05 eV, as the valence and conduction bands touch or nearly do.", "With spin–orbit coupling it has no gap, as the valence and conduction bands, of both spins together, overlap by at least 0.20 eV. Without it there is none, as they overlap by at least 0.02 eV. The two overlaps come from different k-points, so a change in them needn't all be the coupling's.", "The crystal comes out as a metal with its U, which suits insulators: a U favours moments, and an order of charges or orbitals that would open a gap can be missed."]}, "run_times": {"relaxation_and_ground_state": ["The learned potential PET-OMat, first guess at the structure, which DFT may not use (14 atoms): 8 s on 4 vCPUs (AMD EPYC).", "r²SCAN+U+rVV10 single point, 4 runs (14 atoms, spin-polarised): from 17 s to 24 s (both of those: 16 k-points, light settings) on 4 vCPUs (Intel Xeon), summing to 85 s.", "r²SCAN+U+rVV10 single point, 11 runs (spin-polarised): from 9 s (14 atoms, 60 k-points, light settings) to 74 s (28 atoms, 120 k-points) on 16 vCPUs (Intel Xeon), summing to 4.7 min.", "r²SCAN+U+rVV10 search for the lowest filling of the orbitals, 2 runs (14 atoms, 8 k-points, spin-polarised, light settings): 39 to 55 s each on 4 vCPUs (Intel Xeon).", "r²SCAN+U+rVV10 relaxation, 2 runs (14 atoms, spin-polarised): 22 s (5×5×5 k-mesh, 2 steps) and 24 s (48 k-points, 6 steps) on 16 vCPUs (Intel Xeon).", "r²SCAN+U+rVV10 single point with band energies, 4 runs (14 atoms, 240 k-points, spin-polarised): from 21 s (bands at 16 k-points) to 74 s (bands at 113 k-points) on 16 vCPUs (Intel Xeon), summing to 2.9 min.", "r²SCAN+U+rVV10 single point with density of states (14 atoms, 48 k-points, 384-point k-mesh for the density of states, spin-polarised): 52 s on 16 vCPUs (Intel Xeon).", "r²SCAN+U+rVV10+SOC single point with density of states (14 atoms, 48 k-points, 384-point k-mesh for the density of states): 2.5 min on 16 vCPUs (Intel Xeon).", "r²SCAN+U+rVV10+SOC single point with band energies (14 atoms, 48 k-points, bands at 15 k-points): 49 s on 16 vCPUs (Intel Xeon).", "Together these used 3.6 vCPU-hours."]}}